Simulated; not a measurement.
{"formula": "Y2TiPt3Ga4", "space_group": "P-4m2", "property": "electric field gradients and quadrupole couplings", "method": {"name": "r²SCAN", "program": "dft", "known_error": "These runs use's own PAW data, which differ from the ground state's."}, "notes": ["The gradients are for atoms at rest. Vzz is the tensor's principal value of largest size. A coupling is the size of eQVzz/h, for the isotope's tabulated quadrupole moment Q (Stone, IAEA, INDC(NDS)-0833, 2021). A site's number counts its element's sites in the structure's order.", "Spin–orbit coupling is left out, which can move the gradients at and beside Pt. In our tests it moved some heavy elements' by next to nothing, and Bi's in Bi₂Se₃ by over half."], "caution": "Some of these results are doubtful; see the notes after them.", "structure": {"cell": {"a": 4.049, "c": 11.286}, "sites": [["Y", "2g", 0, 0.5, 0.2489], ["Ti", "1a", 0, 0, 0], ["Pt", "1b", 0.5, 0.5, 0], ["Pt", "2g", 0, 0.5, 0.6358], ["Ga", "1c", 0.5, 0.5, 0.5], ["Ga", "1d", 0, 0, 0.5], ["Ga", "2g", 0, 0.5, 0.8547]], "relaxed_in": "r²SCAN", "starting_structure": "a calculated one from the Alexandria database"}, "values": {"sites": {"Y": {"Vzz_1e21_V_per_m2": 5.15, "asymmetry": 0.69}, "Ti": {"Vzz_1e21_V_per_m2": 0.84, "asymmetry": 0.0, "isotope": "49Ti", "quadrupole_coupling_size_MHz": 5.04, "highest_NQR_line_MHz": 1.08}, "Pt1": {"Vzz_1e21_V_per_m2": 9.29, "asymmetry": 0.0, "Vzz_axis": "along c"}, "Pt2": {"Vzz_1e21_V_per_m2": -9.41, "asymmetry": 0.36, "Vzz_axis": "along c (towards a neighbouring Ga)"}, "Ga1": {"Vzz_1e21_V_per_m2": -2.62, "asymmetry": 0.0, "isotope": "69Ga", "quadrupole_coupling_size_MHz": 10.8, "highest_NQR_line_MHz": 5.41}, "Ga2": {"Vzz_1e21_V_per_m2": -3.29, "asymmetry": 0.0, "isotope": "69Ga", "quadrupole_coupling_size_MHz": 13.6, "highest_NQR_line_MHz": 6.8}, "Ga3": {"Vzz_1e21_V_per_m2": 5.05, "asymmetry": 0.0, "isotope": "69Ga", "quadrupole_coupling_size_MHz": 20.9, "highest_NQR_line_MHz": 10.4}}}, "ground_state": {"method": "r²SCAN", "program": "dft", "energy_above_hull_meV_per_atom": 95, "magnetic_order": "none"}, "notes_on_the_results": {"notes": ["By Löwdin's projections in the DFT code, Pt1's d orbitals hold 8.91 electrons, and dxy + dx²−y² − (dxz + dyz)/2 − dz² is +0.02, with z along the axis of Vzz; Pt2's d orbitals hold 9.02 electrons, and dxy + dx²−y² − (dxz + dyz)/2 − dz² is +0.04, with z along the axis of Vzz. These counts move charge from anions to cations, so they compare only between sites with like neighbours, and to about 0.03 electron. A positive imbalance makes Vzz more positive, but uneven p orbitals, which aren't counted, often outweigh it.", "The gradient at Pt1 and Pt2 is what is left of large parts that cancel.", "At Y, Ti, Ga1, Ga2 and Ga3, a coarser mesh of k-points may change the gradient by up to a quarter, or by 0.04 × 10²¹ V/m² where it is small.", "We haven't compared a gradient at Pt1 and Pt2 with measurement, so the known error doesn't cover it."]}, "run_times": {"this_property": ["r²SCAN single point with electric field gradients (10 atoms, 2,000 k-points): 3.7 min on 4 vCPUs (Intel Xeon).", "r²SCAN single point with electric field gradients on a coarser k-mesh as a check (10 atoms, 968 k-points): 47 s on 4 vCPUs (Intel Xeon).", "r²SCAN single point (10 atoms, 432 k-points): 33 s on 4 vCPUs (AMD EPYC).", "Together these used 20 vCPU-minutes."]}}